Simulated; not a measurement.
{"formula": "BaAg2SiTeS3", "space_group": "Cm", "property": "orbital make-up of the electronic states", "method": {"name": "r²SCAN+rVV10, with Löwdin's projections of the states", "program": "our DFT code", "known_error": "In our tests on 61 crystals, our DFT code and VASP agreed within 0.05 eV on a centre and 1 point on a share nine times in ten, but another choice of orbitals often changes a share by 10 to 60% of itself, and typically moves a centre by 0.1 eV, or by 0.3 for an early metal's d and 0.7 for a metal's p."}, "notes": ["Our DFT code projects the states on free atoms' orbitals, made orthogonal by Löwdin's method, and our own script averages over energy, so counts and shares are approximate.", "A shell's centre is the mean energy of the middle 80% of its filled states, over all its element's atoms, and its marks are the means around their 10% and 90% points. Its count includes its share of the bonds, so a formally empty shell has one too.", "The shares of the highest filled and the lowest empty state are means over any states that are degenerate with them. Those within 0.3 eV can differ, since a flatter band nearby can outweigh that state.", "The empty d shell of Ba is projected on for the shares, and not for the counts.", "The d shell of Ba is wide enough to take in part of the neighbours' states, so its weight in the filled states can be too high.", "These states are calculated without spin–orbit coupling, which would split Ba 5p and Te 5p.", "The remaining notes are on the crystal's structure and ground state.", "r²SCAN+rVV10 puts Cu's and Ag's filled d levels too high, so such a compound's gap is typically 0.6 to 1.1 eV too narrow, and can close."], "caution": "Some of these results are doubtful; see the notes after them.", "structure": {"cell": {"a": 8.259, "b": 9.503, "c": 6.393, "beta": 127.74}, "sites": [["Ag", "4b", 0, 0.2384, 0], ["Ba", "2a", 0.4866, 0, 0.4561], ["Si", "2a", 0.0443, 0, 0.5318], ["Te", "2a", 0.6852, 0, 0.1067], ["S", "2a", 0.0478, 0, 0.8669], ["S", "4b", 0.1769, 0.1863, 0.5141]], "relaxed_in": "r²SCAN+rVV10", "starting_structure": "a calculated one from the Open Quantum Materials Database"}, "values": {"filled_shells": {"Ag 4d": {"electrons_per_atom": 9.9, "centre_eV": -4.03, "lower_mark_eV": -5.1, "upper_mark_eV": -2.4}, "Ba 5p": {"electrons_per_atom": 6.0, "centre_eV": -13.52, "lower_mark_eV": -14.1, "upper_mark_eV": -12.8}, "Si 3p": {"electrons_per_atom": 2.3, "centre_eV": null, "lower_mark_eV": null, "upper_mark_eV": -3.2}, "Te 5s": {"electrons_per_atom": 1.8, "centre_eV": -11.41, "lower_mark_eV": -12.4, "upper_mark_eV": -7.3}, "Te 5p": {"electrons_per_atom": 4.8, "centre_eV": -2.86, "lower_mark_eV": -5.6, "upper_mark_eV": -1.0}, "S 3p": {"electrons_per_atom": 4.9, "centre_eV": -3.67, "lower_mark_eV": -6.3, "upper_mark_eV": -1.5}}, "shares_within_0.3_eV_of_the_valence_band_top_percent": {"S 3p": 44, "Te 5p": 28, "Ag 4d": 22, "Si 3p": 1, "the rest": 4}, "shares_within_0.3_eV_of_the_conduction_band_bottom_percent": {"Te 5s": 8, "Ba 5d": 5, "S 3p": 4, "Te 5p": 2, "Ag 4d": 1, "the rest": 80}, "shares_of_the_highest_filled_state_percent": {"S 3p": 47, "Te 5p": 28, "Ag 4d": 22, "the rest": 3}, "shares_of_the_lowest_empty_state_percent": {"Te 5s": 9, "Ba 5d": 3, "Ag 4d": 1, "S 3p": 1, "the rest": 86}}, "ground_state": {"method": "r²SCAN+rVV10", "program": "our DFT code", "energy_above_hull_meV_per_atom": 87, "magnetic_order": "none"}, "notes_on_the_results": {"notes": ["Part of Si 3p lies far down, among the s bands, which pull its lower mark down to −13.9 eV, and can pull its centre too, which comes out at −7.42 eV, so neither is given as a value.", "Energies are from the valence-band top, and states are counted down to −12 eV, or −17 for Ba 5p, Si 3p, Te 5s, Te 5p and S 3p. A shell may have gaps between its marks, so its centre is a mean and needn't be a level. Weight in a distant band can pull a mark far out, and the centre too.", "The highest energy at which Ba 5p holds most of the states is −12.87 eV, and the next band begins 1.05 eV above that.", "The rest of the states lies in shells that aren't named, such as most elements' outer s, or in no orbital, as between the atoms. At the conduction-band bottom it is so large that the named shells are a poor description. Most metals' empty p shells aren't projected on, so their neighbours' counts and shares take in part of that weight."]}, "run_times": {"this_property": ["Our DFT code, r²SCAN+rVV10 single point with density of states, 2 runs (8 atoms, 5×5×5 k-mesh, 11×11×11 k-mesh for the density of states): 33 to 35 s each on 16 vCPUs (AMD EPYC).", "Of these, the runs added for the analysis of the shells (methods run: r²SCAN+rVV10) used 9.3 vCPU-minutes.", "Of these, the runs added for the analysis of the band edges (methods run: r²SCAN+rVV10) used 8.8 vCPU-minutes.", "A calculation may also rest on runs that weren't added for it."]}}